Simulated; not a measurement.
{"formula": "In0.111Ga0.889As", "space_group": "F-43m", "property": "random alloy", "of": {"alloy": "In1-xGaxAs", "x": 0.889}, "method": {"name": "r²SCAN+rVV10 on a special quasirandom cell of 90 atoms, at 0 K and without the entropy of mixing; the gap is HSE06's without spin–orbit coupling, self-consistent on one k-point, plus what a dense mesh adds in the end members, and with degenerate band edges averaged", "program": "The DFT code, and icet 4.0 for the arrangement", "known_error": "In our tests on 14 alloys of tetrahedral semiconductors, the gap (with spin–orbit coupling, where that was calculated) was on average 0.2 eV narrower than the measured one (mostly at low temperature); outside the nitrides the bowing was on average 0.1 eV off, and usually too small; and six alloys' interaction parameters lay on average 0.03 eV from those fitted to phase diagrams, usually above."}, "notes": ["The gap with spin–orbit coupling is HSE06's, less the 0.10 eV that the coupling takes from the end members' gaps in r²SCAN+rVV10, in proportion.", "The distances are means over each shared site's 4 nearest atoms.", "The formation energy is relative to α-Ga, fcc In and grey As.", "Our list of phases has no other structure of this formula, so none was compared."], "structure": {"cell": {"a": 5.695}, "sites": [[{"In": 0.111, "Ga": 0.889}, "4a", 0, 0, 0], ["As", "4c", 0.25, 0.25, 0.25]], "relaxed_in": "r²SCAN+rVV10", "starting_structure": "one between the relaxed InAs and GaAs, both begun in the structure of InAs, which is a measured one from the Crystallography Open Database"}, "values": {"band_gap_eV": 1.27, "band_gap_with_spin_orbit_eV": 1.17, "gap_type": "direct", "valence_top_at": "Γ", "conduction_bottom_at": "Γ", "bowing_at_this_x_eV": 0.61, "end_members_gaps_in_this_structure_eV": {"InAs": 0.43, "GaAs": 1.45}, "mixing_energy_meV_per_atom": 7.6, "interaction_parameter_eV_per_shared_site": 0.154, "formation_energy_eV_per_atom": -0.424, "density_g_per_cm3": 5.38, "volume_Å3_per_atom": 23.08, "volume_above_vegards_law_percent": 0.0, "mean_nearest_neighbour_distances_Å": {"In–As": 2.59, "Ga–As": 2.45}}, "ground_state": {"method": "r²SCAN+rVV10", "program": "dft", "energy_above_hull_meV_per_atom": 8}, "notes_on_the_results": {"notes": ["The structure is the supercell's average, in InAs's symmetry, and the atoms lie up to 0.20 Å from its sites. A learned potential took the relaxation's first steps, and DFT finished it."]}, "run_times": {"this_property": ["The learned potential PET-MAD, first guess at the structure, which DFT may not use, 2 runs (2 atoms): 10 to 12 s each on 4 vCPUs.", "r²SCAN+rVV10 single point, 8 runs (2 atoms): from 2 s (6×6×6 k-mesh, light settings) to 12 s (6×6×6 k-mesh, spin-polarised) on 4 vCPUs, summing to 37 s.", "r²SCAN+rVV10 relaxation, 2 runs (2 atoms, 4 steps): 4 s (7×7×7 k-mesh) and 22 s (12×12×12 k-mesh) on 4 vCPUs.", "r²SCAN+rVV10 relaxation (90 atoms, 2×2×2 k-mesh, 4 steps): 21 min on 16 vCPUs (AMD EPYC).", "r²SCAN+rVV10 single point with band energies, 7 runs (2 atoms): from 1 s (6×6×6 k-mesh, bands at 2 k-points) to 5 s (7×7×7 k-mesh, bands at 8 k-points) on 4 vCPUs, summing to 20 s.", "r²SCAN+rVV10 single point with band energies (90 atoms, 1 k-point, bands at 5 k-points): 8.3 min on 16 vCPUs (AMD EPYC).", "The learned potential PET-MAD, relaxations of the shaken end members, with the choice of their supercell (90 atoms): 44 s on 4 vCPUs (AMD EPYC).", "HSE06 single point with band energies, 4 runs (2 atoms, bands at 4 k-points): from 11 s to 23 s (both of those: 7×7×7 k-mesh) on 16 vCPUs (AMD EPYC), summing to 71 s.", "icet and the learned potential PET-MAD, search for a special quasirandom structure, and its relaxation to start DFT from (90 atoms): 37 s on 4 vCPUs (Intel Xeon).", "r²SCAN+rVV10+SOC single point with band energies, 2 runs (2 atoms, 45 k-points, bands at 4 k-points): 6 s each on 4 vCPUs (AMD EPYC).", "HSE06 single point with unfolded bands (90 atoms, 1 k-point, bands at 2 k-points): 12 min on 32 vCPUs (AMD EPYC).", "Together these used 15 vCPU-hours.", "Its runs, timed or not, include those on its pure end members."]}}